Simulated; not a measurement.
{"film": "amorphous In–Ga–Zn oxide (In:Ga:Zn = 3:1:1)", "defect": "an oxygen vacancy", "method": "Plane-wave PAW DFT in VASP 6.6.1, with the potentials In_d, Ga_d_GW, Zn, O and H, at 450 eV, in a periodic amorphous cell of about 72 metal atoms, made self-consistent at the one k-point (¼, ¼, ¼). Each run begins with a rough one in PBEsol, which in a charged cell gives a BRMIX warning, as it starts from neutral atoms. Every run is a single point at a structure that r²SCAN relaxed in our DFT code, in a cell that a learned potential had quenched. A defect's structure is a minimum from a search about one site. It needn't be the lowest there, nor its charge the stable one. The cell has one defect for about 100 O, and a uniform background cancels any charge. Its O are matched to the perfect film's by the least movement, which also names any vacant site, and a distance from the defect is from the nearest of that site and its H. r²SCAN and LAK are meta-GGAs, and HSE06 is a screened hybrid. A shift is a core electron's binding energy, as XPS sees it, less its element's mean in the perfect cell. An initial-state shift has no hole, and is that of the depth of r²SCAN's 1s level, for the metals too. A shift with the hole comes from the cost in total energy of taking an electron from one atom's O 1s, In 3d, Ga 2p or Zn 2p shell and out of the cell, while the valence electrons relax, without spin, and the atoms and the other core electrons are held. That cost less the 1s level's depth is set against its mean over eight O, or two atoms of that metal, drawn at random from the perfect cell, and the difference is added to the initial-state shift. A defect's cell is aligned with the perfect one on the levels of the half of the atoms that lie furthest from the defect. The atoms described are any hydroxyl's O, the nearest metal to any H on metal and, where electrons are trapped, the nearby metal or pair of metals whose spheres gain most s electrons in r²SCAN. Beside an H, those must also match the metals that hold the electrons in our DFT code. If that leaves no O or no metal, the most changed one is added, which is that within 4 Å whose 1s level the defect moves most, up or down. In, Ga and Zn count as bonded to O within 2.65, 2.35 and 2.5 Å, and to H within 2.45, 2.2 and 2.25, and H to O within 1.3.", "film's_making": "The film is modelled by 8 cubic, periodic and stoichiometric cells of 168 atoms, with no surface and no hydrogen of their own. A learned potential cooled each from a melt, at 10 K/ps from 1,900 to 700 K, at no pressure. r²SCAN relaxed the cells to zero pressure, though a cube keeps a shear stress of about 1 GPa, and aged them: it put a vacancy (neutral, and +2) or a proton at each O, or a hydride beside each metal atom, relaxed, undid that and relaxed again, and kept any form that was over 0.04 eV lower with no O–O or metal–metal bond. A wider search can still find lower ones. A sputtered or ALD film isn't made so, and its structure may differ.", "known_errors": "An initial-state shift can have the wrong sign beside a defect: in our first 450 or so defects, r²SCAN's hole added 0.4 to 1.0 eV at a hydroxyl, and took 0.3 to 1.0 eV from a metal with trapped electrons, 0.2 ± 0.1 from a hydride's metal and 0.1 ± 0.2 from an O beside a vacancy. Beside a charged defect that was alone, with no free carriers, the shifts would be roughly 0.2 eV higher for each positive charge and lower for each negative one, which can be 100% of them, and that isn't added. The few drawn atoms leave the zero of the shifts with a hole unsure by about 0.04 eV, or 8% of a shift of 0.5 eV. In five defects' cells, a cutoff of 600 eV or four k-points moved r²SCAN's shifts by at most 0.01 eV, or 2% of their mean size. Between gases, such shifts were within about 5% of those of PySCF with all electrons, though each metal had only two or three gases. No larger cell was tried, and no second code has repeated a film.", "lab_check": "Against hydroxyls' measured O 1s shifts in eight crystalline hydroxides and oxyhydroxides, r²SCAN's were 14% (0.16 eV) off on average, mostly too small, which passes our bar of 25%. LAK's and HSE06's were 12% off. In amorphous InGaZnO₄, ZnGa₂O₄ and ZnAl₂O₄, seven separations of O 1s from a metal's line, less the same in that metal's own oxide, were 92% (0.23 eV) off in r²SCAN, which misses that bar, though the sources themselves scatter by 0.1 to 0.3 eV. The shifts of metal–metal bonds in GaSe and InSe had the right sign and were 33% too small, but are too few for a test. No shift at a vacancy or a hydride was checked.", "series": "XPS shifts: oxygen vacancies in amorphous In–Ga–Zn oxide (In:Ga:Zn = 3:1:1)", "cell": {"name": "cell 4, site 160", "atoms_with_no_defect": "In42 Ga14 Zn14 O98", "side_Å": 13.01, "film's_density_g/cm³": 6.27}, "charge": "+2", "metals_about_the_vacant_site_in_the_perfect_film": "In4", "atoms_within_4_Å_of_the_defect_or_described_below,_by_their_numbers_in_this_cell,_xyz_in_Å": "the vacant site: 0.00 0.00 0.00; In 10: -0.21 -2.09 -1.06; O 137: -0.73 -0.42 -2.20; Ga 51: 0.08 2.15 1.02; O 106: 0.52 2.19 -0.85; O 105: -1.76 1.81 0.49; O 160: -0.38 0.85 2.40; O 121: -1.35 -2.14 0.62; In 7: -1.41 1.56 -1.60; In 24: 2.32 1.05 -0.79; In 33: -1.89 -0.42 1.83; O 113: 2.00 1.62 1.27; O 148: 1.38 -1.61 2.04; O 140: 3.28 -0.74 -0.13; O 133: 2.10 0.08 -2.63; In 15: 1.69 0.34 2.91; O 124: 1.55 -2.83 -1.78; O 83: -3.28 0.60 -1.87; Ga 49: 3.16 -1.68 1.45", "about_this_form": ["This form is a minimum in r²SCAN, but not in HSE06. Relaxing it in HSE06 in our DFT code led to another structure, with a move of 0.5 Å and a formation energy about 0.1 eV lower. All values here, HSE06's included, are at r²SCAN's structure."], "atoms": [{"line": "O 1s of atom 121", "is": "the most changed O within 4 Å", "neighbours_(and_how_many_O_each_metal_has)": "Ga at 1.89 Å (5 O), In at 2.03 Å (4 O), In at 2.17 Å (5 O)", "from_the_defect_Å": 2.61, "in_the_perfect_film": "Ga at 1.84 Å (4 O), In at 2.08 Å (5 O), In at 2.16 Å (6 O)", "moved_from_there_Å": 0.26, "initial-state_shift_in_r²SCAN_eV": 0.81, "of_which_the_change_from_the_perfect_film_eV": 0.84, "shift_with_the_hole_eV": {"r²SCAN": 0.81, "LAK": 0.84, "HSE06": 0.88}}, {"line": "In 3d of atom 10", "is": "the most changed metal within 4 Å", "neighbours": "O at 2.03, 2.04, 2.08 and 2.12 Å; nearest metal In at 3.22 Å", "from_the_defect_Å": 2.35, "in_the_perfect_film": "O at 2.08, 2.08, 2.14, 2.16 and 2.23 Å; nearest metal In at 3.25 Å", "moved_from_there_Å": 0.19, "initial-state_shift_in_r²SCAN_eV": 0.85, "of_which_the_change_from_the_perfect_film_eV": 0.72, "shift_with_the_hole_eV": {"r²SCAN": 0.78, "LAK": 0.76, "HSE06": 0.87}}], "other_atoms_within_4_Å": {"columns": "the atom (and its neighbours), its distance from the defect in Å, its initial-state shift in r²SCAN, and the change in that from the perfect film, in eV", "rows": ["O 137 (In4) 2.36 0.72 0.69", "Ga 51 (5 O) 2.38 0.25 0.16", "O 106 (In2Ga, was In3Ga) 2.41 0.34 0.35", "O 105 (In2Ga2) 2.57 0.46 0.35", "O 160 (In3Ga) 2.58 0.82 0.39", "In 7 (5 O, was 6 O) 2.65 0.13 0.29", "In 24 (5 O, was 6 O) 2.66 -0.04 0.12", "In 33 (5 O, was 6 O) 2.66 0.65 0.41", "O 113 (In3Ga) 2.87 0.26 0.23", "O 148 (In2Ga) 2.94 -0.01 0.14", "O 140 (In2Ga) 3.37 0.17 0.04", "O 133 (In4) 3.37 -0.32 0.17", "In 15 (6 O) 3.39 0.02 0.24", "O 124 (In3) 3.69 0.22 0.26", "O 83 (In2Zn) 3.83 -0.09 0.28", "Ga 49 (4 O) 3.86 -0.24 0.01"]}, "initial-state_shifts_in_r²SCAN_of_the_cell's_97_O": {"mean_change_from_the_perfect_film_of_the_11_within_4_Å_eV": 0.34, "greatest_eV": {"here": 0.92, "at_the_same_sites_in_the_perfect_film": 0.81}, "number_over_+0.8_eV": {"here": 4, "at_the_same_sites_in_the_perfect_film": 1}}, "rough_addition_to_the_shifts_beside_the_defect_if_it_were_alone,_with_no_background_or_free_carriers,_as_a_point_charge_in_the_film's_calculated_static_permittivity_eV": 0.37, "mean_seconds_for_one_hole_on_16_vCPUs,_with_the_last_two_starting_from_r²SCAN's_orbitals": {"the start in PBEsol": 251, "r²SCAN": 463, "LAK": 611, "HSE06": 3210}, "run_times": ["r²SCAN ground state, with core levels and field gradients, in VASP, 2 runs (167 to 168 atoms): 394 to 842 s each on 16 vCPUs (AMD EPYC, Intel Xeon).", "single points with a core hole in r²SCAN, then LAK, then HSE06, in VASP, 2 runs (167 atoms): 4,227 to 4,846 s each on 16 vCPUs (AMD EPYC, Intel Xeon).", "LAK ground state, with core levels and field gradients, in VASP (167 atoms): 681 s on 16 vCPUs (Intel Xeon).", "HSE06 ground state, with core levels and field gradients, in VASP (167 atoms): 2,476 s on 16 vCPUs (Intel Xeon)."]}